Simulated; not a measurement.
{"property": "core-level binding energies and their shifts (XPS)", "surface": "α-cristobalite SiO₂(101) with 4.9 single silanols per nm²", "species": "What this step leaves on the surface.", "step": "First ligand exchange, on α-cristobalite SiO₂(101) with 4.9 single silanols per nm²: VO(OiPr)₃ binds at O–H and loses OiPr as iPrOH", "equation": "O–H* + VO(OiPr)₃ → O–VO(OiPr)₂* + iPrOH", "notation": "A star marks what is bound to the surface. OiPr is isopropoxo.", "molecules": ["VO(OiPr)₃, triisopropoxooxovanadium", "iPrOH, isopropanol"], "structure_from": "r²SCAN+rVV10 in our DFT code relaxed it, after a search with a learned potential. In that functional the step's energy is -0.66 eV, where a negative one is downhill. That doesn't show that the step occurs, and the product may have lower forms.", "series": ["Core levels after a step on several surfaces: VO(OiPr)₃ binds at X–H and loses OiPr as iPrOH, changing the surface", "Core levels after a step on α-cristobalite SiO₂(101) with 4.9 single silanols per nm²: VOL₃ binds at O–H and loses L as HL, changing the ligand L"], "slab": "The slab was cut from the bulk crystal, with two sheets of tetrahedra. Its lowest layers are held at the bulk's places, and their cut bonds are capped with H. Its top was annealed with the learned potential PET-MAD-S 1.6, and r²SCAN+rVV10 then chose among several forms. Here its cell has 67 O, 32 Si, 29 H, V and 6 C in all, on 1.63 nm², which makes 0.61 of the added species per nm².", "definition": "A binding energy is the energy that takes one electron out of that atom's core shell, with the other electrons relaxed and the nuclei held, as in the main line of an X-ray photoelectron spectrum (XPS). It counts from the clean face's vacuum level, with the substrate's own lines held where they are on the clean face, as spectra are aligned in practice. A measured spectrum counts from the sample's Fermi level, and so lies several eV lower, so it's the distances between the lines here, the substrate's included, that compare with one. A shift is this line less the other, so that a positive one is a higher binding energy. Its initial-state part is the change in the depth of the shell's Kohn–Sham level without a hole, and its final-state part is the rest, which is negative where the hole is better screened. Satellites, multiplets and vibrations are left out.", "method": "Plane-wave PAW DFT in VASP 6.6.1, in r²SCAN, HSE06 and PBEsol, all on that one structure, with a cutoff of 450 eV, real-space projectors, Gaussian smearing of 0.05 eV, the Γ point, and the Coulomb kernel cut off across the vacuum. The PAW files are O, Si_GW, H, V_sv and C. Each energy is the difference of two self-consistent total energies, with and without the hole (ΔSCF). The hole is spherical and has no spin, and the rest of the core is frozen. The runs have no spin. The electron leaves the slab. Our own classical correction turns the thin slab, with a hole in every cell, into a thick solid with one hole. It treats the hole as a charge in a layered dielectric (after Komsa and Pasquarello, Phys. Rev. Lett. 110, 095505, 2013), whose permittivity is the slab's own answer to a field in r²SCAN. With a hole the bands' fillings are held, with few or no empty bands, so VASP's warnings of too few bands and of their order are expected. The energy is minimised until a step gains under 3 meV, or for at most 16 steps (twice, if those still gain over 30), in PBEsol from the ground state's orbitals, and then in each other functional from the last one's. That aims at the state which grows out of the ground state, though where the hole pulls an empty level down, electrons can drift into it. Charges are Bader's, from critic2, and count the hole's own. They're only a rough guide to a shift, since a hole makes its atom's basin swell, and the border between two atoms of one element moves easily. So a species' gain of Bader electrons overstates what the hole draws from the slab, most of all where its atom is bonded to the surface. A bond here is a distance within about 0.4 Å of the sum of two covalent radii.", "scale": "The calculation gives only differences, so each functional is made to match one measured line of each element, which no shift depends on: V 2p3/2 at 512.1 eV from the Fermi level in vanadium (as given by the X-Ray Data Booklet), with HSE06 made to match r²SCAN on VOCl3 gas instead; O 1s at 539.9 eV in H2O gas (as given by Ozaki et al., 2016); C 1s at 290.84 eV in CH4 gas (as given by Wang and Chong, 2025); Si 2p3/2 at 107.1 eV in SiH4 gas (our estimate from the 107.3 eV that Ozaki et al., 2016 give for Si 2p, which we take for the doublet's centre). ", "known_errors": "Our lab check was on OH, water and small molecules on oxides, half of them on TiO₂. r²SCAN missed 14 measured shifts between two lines of one element in one sample by 0.30 eV on average, or 11% of their mean size (HSE06 by 0.31 eV and PBEsol by 0.29 eV), and by 1.1 at most, and had the right sign in 14 of the 14 of 0.2 eV or more. It missed 4 distances between lines of unlike elements by 0.34 eV on average, or 0.16% (HSE06 by 0.26 eV and PBEsol by 0.53 eV), and by 0.5 at most. That met our own marks. It had no case like this one, with such a species on this sort of substrate, so these values' errors may be larger. A transition metal's own line in a compound is less sure: r²SCAN missed 6 measured shifts of Ti, Cr, Fe and Co between gases by 0.45 eV on average, or 18% (HSE06 by 0.30 eV). The scale of V is set in a metallic crystal, and carries over to other materials less well. On such scales r²SCAN's binding energies of gases were off from measurements by -0.1 to +0.1 eV for Sn, -1.2 to -0.3 eV for Ti, -1.1 to -0.3 eV for Cr, +0.3 to +0.4 eV for Fe and +0.2 to +0.9 eV for Co (at most 0.3%), and no other element was tested. A distance between such a line and another element's has that error too, and shifts between like compounds should be surer. On the molecules by which we chose the PAW files, r²SCAN's shifts differed on average from those of all-electron PySCF, whose whole core relaxes, by 0.21 eV for V (5%; 2 molecules; 0.01 eV in the final-state part alone), 0.03 eV for O (2%; 8 molecules; 0.05 eV in the final-state part alone), 0.05 eV for C (1%; 10 molecules; 0.03 eV in the final-state part alone) and 0.18 eV for Si (7%; 6 molecules; 0.11 eV in the final-state part alone). In tests on a few insulators and semiconductors, a line moved by 0.03 eV on average and 0.16 at most with the holes twice as far apart, at the same coverage (21 holes, in PBEsol); by 0.03 eV on average and 0.10 at most with a thicker slab (9 holes, in PBEsol); by 0.01 eV on average and 0.08 at most with a finer k-mesh (15 holes, in PBEsol); by 0.03 eV on average and 0.13 at most with a cutoff of 600 eV and exact projectors (9 holes, in r²SCAN). Between our thin slabs of one compound, the distance of the substrate's own lines from each other varies by up to about 0.4 eV (0.7 in SrTiO₃). No shift of a surface species from a free molecule was checked against measurements, and such a one also has the error of the face's vacuum level. The lines are for this coverage, and include the field of the species in the other cells. In three PBEsol tests outside metals, a quarter of the coverage moved a line by 0.14 to 0.37 eV, or 14 to 27% of the species' change to the vacuum level. A line also depends on its structure: bonds 0.02 Å shorter moved one molecule's Hf 4f by 0.22 eV.", "substrate": {"about": "Its own lines are of a hole on one atom near the clean slab's middle, which is only 4 Å under its outermost atoms, moved by their initial-state shifts to the mean of that element's atoms there.", "binding_energy_eV": {"Si 2p3/2": {"r²SCAN": 108.64, "HSE06": 108.69, "PBEsol": 108.4}, "O 1s": {"r²SCAN": 537.97, "HSE06": 537.95, "PBEsol": 537.94}}, "electronic_permittivity_in_the_slab's_middle_in_r²SCAN": 2.2, "change_of_the_vacuum_level_from_the_clean_face's_in_r²SCAN_eV": -0.56}, "lines": [{"line": "V 2p3/2", "atom": "V1", "which_is": "V in C6H14O3V, bonded to 3 O, and to O of the surface", "atoms_like_it_with_itself": 1, "bond_lengths_ang": {"O": [1.59, 1.74, 1.77], "surface O": [1.77]}, "height_over_the_clean_face's_outermost_heavy_atom_ang": 1.3, "binding_energy_eV": {"r²SCAN": 523.01, "HSE06": 523.23, "PBEsol": 522.49}, "shifts": [{"from": "free VO(OiPr)3's V bonded to 4 O", "eV": {"r²SCAN": 0.68, "HSE06": 0.73, "PBEsol": 0.62}, "initial-state_part_in_r²SCAN_eV": 1.28, "final-state_part_in_r²SCAN_eV": -0.6}], "in_r²SCAN": {"bader_charge_without_and_with_the_hole_e": [2.2, 1.91], "species'_gain_of_bader_electrons_with_the_hole": 0.33, "correction_for_the_hole's_images_already_included_eV": 2.21}}, {"line": "O 1s", "atom": "O2", "which_is": "O in C6H14O3V, bonded to V", "atoms_like_it_with_itself": 1, "bond_lengths_ang": {"V": [1.59]}, "hydrogen_bonds": ["accepted from O, 2.07 Å from the H"], "height_over_the_clean_face's_outermost_heavy_atom_ang": 1.6, "binding_energy_eV": {"r²SCAN": 536.89, "HSE06": 537.02, "PBEsol": 536.95}, "shifts": [{"from": "the substrate's own line", "eV": {"r²SCAN": -1.09, "HSE06": -0.93, "PBEsol": -0.99}, "initial-state_part_in_r²SCAN_eV": 0.39, "final-state_part_in_r²SCAN_eV": -1.48}, {"from": "free VO(OiPr)3's O bonded to V", "eV": {"r²SCAN": 0.46, "HSE06": 0.48, "PBEsol": 0.39}, "initial-state_part_in_r²SCAN_eV": 1.06, "final-state_part_in_r²SCAN_eV": -0.6}], "in_r²SCAN": {"bader_charge_without_and_with_the_hole_e": [-0.79, -0.51], "species'_gain_of_bader_electrons_with_the_hole": 0.22, "correction_for_the_hole's_images_already_included_eV": 2.21}}, {"line": "C 1s", "atom": "C3", "which_is": "C in C6H14O3V, bonded to H, O and 2 C", "atoms_like_it_with_itself": 2, "bond_lengths_ang": {"H": [1.09], "O": [1.45], "C": [1.51, 1.51]}, "height_over_the_clean_face's_outermost_heavy_atom_ang": 2.3, "binding_energy_eV": {"r²SCAN": 292.18, "HSE06": 292.26, "PBEsol": 292.17}, "shifts": [{"from": "free VO(OiPr)3's C bonded to H, O and 2 C", "eV": {"r²SCAN": 0.23, "HSE06": 0.23, "PBEsol": 0.19}, "initial-state_part_in_r²SCAN_eV": 0.77, "final-state_part_in_r²SCAN_eV": -0.54}], "in_r²SCAN": {"bader_charge_without_and_with_the_hole_e": [0.45, -0.58], "species'_gain_of_bader_electrons_with_the_hole": 0.12, "correction_for_the_hole's_images_already_included_eV": 2.29}}, {"line": "O 1s", "atom": "O4", "which_is": "O in C6H14O3V, bonded to C and V", "atoms_like_it_with_itself": 2, "bond_lengths_ang": {"C": [1.44], "V": [1.74]}, "height_over_the_clean_face's_outermost_heavy_atom_ang": 2.2, "binding_energy_eV": {"r²SCAN": 537.38, "HSE06": 537.41, "PBEsol": 537.45}, "shifts": [{"from": "the substrate's own line", "eV": {"r²SCAN": -0.59, "HSE06": -0.54, "PBEsol": -0.49}, "initial-state_part_in_r²SCAN_eV": 0.51, "final-state_part_in_r²SCAN_eV": -1.1}, {"from": "free VO(OiPr)3's O bonded to C and V", "eV": {"r²SCAN": 0.56, "HSE06": 0.57, "PBEsol": 0.52}, "initial-state_part_in_r²SCAN_eV": 1.19, "final-state_part_in_r²SCAN_eV": -0.63}], "in_r²SCAN": {"bader_charge_without_and_with_the_hole_e": [-1.03, -0.65], "species'_gain_of_bader_electrons_with_the_hole": 0.18, "range_of_the_like_atoms'_initial-state_shifts_from_this_one_eV": [0.0, 0.18], "correction_for_the_hole's_images_already_included_eV": 2.25}}, {"line": "C 1s", "atom": "C5", "which_is": "C in C6H14O3V, bonded to 3 H and C", "atoms_like_it_with_itself": 4, "bond_lengths_ang": {"H": [1.09, 1.09, 1.09], "C": [1.51]}, "height_over_the_clean_face's_outermost_heavy_atom_ang": 3.2, "binding_energy_eV": {"r²SCAN": 290.52, "HSE06": 290.54, "PBEsol": 290.5}, "shifts": [{"from": "free VO(OiPr)3's C bonded to 3 H and C", "eV": {"r²SCAN": 0.21, "HSE06": 0.2, "PBEsol": 0.18}, "initial-state_part_in_r²SCAN_eV": 0.62, "final-state_part_in_r²SCAN_eV": -0.41}], "in_r²SCAN": {"bader_charge_without_and_with_the_hole_e": [0.03, -1.1], "species'_gain_of_bader_electrons_with_the_hole": 0.09, "range_of_the_like_atoms'_initial-state_shifts_from_this_one_eV": [-0.03, 0.15], "correction_for_the_hole's_images_already_included_eV": 2.36}}, {"line": "O 1s", "atom": "O6", "which_is": "surface O bonded to Si, and to V of the species", "atoms_like_it_with_itself": 1, "bond_lengths_ang": {"Si": [1.62], "species V": [1.77]}, "height_over_the_clean_face's_outermost_heavy_atom_ang": -0.4, "binding_energy_eV": {"r²SCAN": 537.17, "HSE06": 537.19, "PBEsol": 537.17}, "shifts": [{"from": "the substrate's own line", "eV": {"r²SCAN": -0.8, "HSE06": -0.76, "PBEsol": -0.77}, "initial-state_part_in_r²SCAN_eV": 0.11, "final-state_part_in_r²SCAN_eV": -0.91}], "in_r²SCAN": {"bader_charge_without_and_with_the_hole_e": [-1.36, -0.81], "correction_for_the_hole's_images_already_included_eV": 2.12}}], "agreement_of_the_functionals": {"shifts_whose_sign_they_agree_on": 8, "shifts_whose_sign_they_disagree_on": 0, "their_mean_span": "0.08 eV, or 13% of the shifts' mean size"}, "clean_face's_top_atoms'_binding_energies_in_r²SCAN_eV": ["O bonded to H and Si, 0.3 Å deep: 538.52", "O bonded to 2 Si, 1.3 Å deep: 538.13", "O bonded to 2 Si, 1.9 Å deep: 538.04", "O bonded to 2 Si, 2.9 Å deep: 537.98"], "structure": {"about": "In Å, with z along the outward normal. The atoms with lines are numbered, and the rest of the species and the slab's nearest atoms follow.", "cell_ang": [[12.857, 0.0, 0.0], [-2.052, 12.692, 0.0], [0.0, 0.0, 23.0]], "atoms": ["V1 0.00 0.00 0.00", "O2 1.19 -1.02 0.27", "C3 1.74 2.11 1.06", "O4 -1.40 -0.49 0.91", "C5 -3.23 -1.63 1.93", "O6 -0.43 -0.03 -1.72", "C -1.88 -2.72 0.09", "C -1.86 -1.80 1.30", "H -0.88 -2.84 -0.33", "H -2.24 -3.71 0.38", "H -2.55 -2.33 -0.67", "H -1.14 -2.18 2.04", "H -3.94 -1.28 1.18", "H -3.20 -0.92 2.75", "H -3.58 -2.59 2.31", "C 1.44 2.38 2.52", "C 2.21 3.34 0.31", "O 0.52 1.64 0.43", "H 2.34 2.73 3.02", "H 1.10 1.47 3.01", "H 0.67 3.14 2.61", "H 2.48 1.32 0.95", "H 3.16 3.68 0.73", "H 2.37 3.13 -0.75", "H 1.49 4.16 0.40", "Si -0.50 -0.77 -3.15", "H -0.24 2.86 -0.70", "H 2.77 -0.47 -0.93", "O 3.36 0.26 -1.16", "O 0.10 0.27 -4.24", "O -2.02 -1.20 -3.50", "O 0.35 -2.14 -3.13", "O 2.04 1.66 -3.02", "O -0.80 3.46 -1.21", "O -0.78 -4.51 -2.62", "O -4.49 -1.32 -2.60", "O -2.41 -6.20 -1.27", "O 0.92 5.03 -2.60", "Si 3.41 0.88 -2.65", "O 4.64 1.93 -2.63", "Si 0.88 1.69 -4.15", "O -3.33 1.02 -3.18", "O -3.38 -4.63 -3.06", "Si -0.38 4.05 -2.66", "O 3.42 5.23 -3.33", "Si 0.25 -3.70 -3.56", "Si -3.48 -0.54 -3.60", "O -0.14 2.88 -3.76", "Si -2.06 -5.50 -2.70"]}, "run_times": ["the ground state of a slab in VASP, in PBEsol and then r²SCAN and then HSE06, with its answer to a field (135 atoms): 1,269 s on 16 vCPUs (AMD EPYC).", "a core hole of a slab in VASP, in PBEsol and then r²SCAN and then HSE06, 6 runs (135 atoms): 712 to 1,179 s each on 16 vCPUs (AMD EPYC, Intel Xeon)."]}